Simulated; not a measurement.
{"formula": "Tl2SeO4", "space_group": "Pnma", "property": "relaxed structure and ground state", "method": {"name": "r²SCAN", "program": "VASP 6.6.1", "in_general": "The crystal is relaxed with density functional theory in VASP, a plane-wave PAW code, using r²SCAN, a meta-GGA functional, with spin. DFT starts from a learned potential's guess (PET-MAD or PET-OMat) where that lies near the starting structure, and from the starting structure too where the guess goes far. A few collinear magnetic orders are tried wherever a moment survives, and the relaxation keeps the starting symmetry unless such an order lowers it. All this is at 0 K, for perfectly ordered crystals, without zero-point energy, spin–orbit coupling, a Hubbard U or long-range dispersion forces. VASP gives the energies, forces and stresses, and our own optimiser moves the atoms and the cell, with the stress corrected for the finite cutoff.", "caveats": ["Spin–orbit coupling, which is left out, may narrow this gap. In our tests on 202 insulators with thallium, pooled over methods from PBE and r²SCAN to hybrids and G₀W₀, it took 0.15 eV off the gap in the median, and up to 1.0."]}, "caution": "Some of these results are doubtful; see the notes after them.", "values": {"volume_Å3_per_atom": 18.93, "density_g_per_cm3": 6.92, "formation_energy_eV_per_atom": -0.91, "cohesive_energy_eV_per_atom": 3.47, "band_gap_eV": 3.79, "least_direct_gap_eV": 3.79, "magnetic_order": "none"}, "structure": {"cell": {"a": 8.003, "b": 5.867, "c": 11.287}, "sites": [["Tl", "4c", 0.0193, 0.25, 0.2224], ["Tl", "4c", 0.3241, 0.25, 0.9157], ["Se", "4c", 0.2897, 0.25, 0.5708], ["O", "4c", 0.2573, 0.25, 0.4253], ["O", "4c", 0.4908, 0.25, 0.603], ["O", "8d", 0.2011, 0.0169, 0.625]], "relaxed_in": "r²SCAN", "starting_structure": "a measured one from the Crystallography Open Database", "before_relaxation": {"space_group": "Pnma", "cell": {"a": 7.938, "b": 6.084, "c": 10.965}, "sites": [["Tl", "4c", 0.0017, 0.25, 0.2162], ["Tl", "4c", 0.3283, 0.25, 0.9164], ["Se", "4c", 0.2915, 0.25, 0.5784], ["O", "4c", 0.218, 0.25, 0.4399], ["O", "4c", 0.495, 0.25, 0.5768], ["O", "8d", 0.2202, 0.032, 0.6448]]}}, "measured": ["Measured at 30 K: a = 7.938 Å, b = 6.084 Å and c = 10.965 Å (Journal of Solid State Chemistry 177, 1127, 2004; COD 1533173). The relaxed volume is 0.1% larger. In the measured cell, the relaxed fractional coordinates put the farthest atom 0.35 Å from its measured place."], "notes_on_the_results": {"notes": ["Relaxed Tl₂SeO₄: space group Pnma, 28 atoms in the primitive cell, 18.93 Å³ per atom, 6.92 g/cm³", "Neighbours: Tl1 has 6 O at 2.68 to 2.98 Å [2 more O at 3.23 Å]. Tl2 has 5 O (1 at 2.68, 2 at 2.84 and 2 at 3.01 Å) [2 more O at 3.34 Å]. Se has 4 O (1 at 1.65 and 3 at 1.66 Å) [SeO₄ tetrahedron]. O1 has 1 Se at 1.66 Å and 4 Tl (1 at 2.68, 1 at 2.98 and 2 at 3.01 Å). O2 has 1 Se at 1.65 Å and 1 Tl at 2.68 Å (Se–O–Tl 163°). O3 has 1 Se at 1.66 Å and 3 Tl (1 at 2.84, 1 at 2.92 and 1 at 2.94 Å). The shortest Tl–Tl distance is 3.86 Å.", "DFT ends in this structure from a learned potential's guess. From the starting structure it ends in a similar one, which isn't clearly lower.", "Formation energy: −0.910 eV per atom, from hcp Tl (space group P6_3/mmc), trigonal Se (space group P3_121) and O₂ molecules.", "Magnetism: no moments survive from a start with parallel spins.", "Band gap (r²SCAN): 3.79 eV, direct, at a point near k = (0.35, 0, 0). Spin–orbit coupling, which is left out, may narrow this gap. In our tests on 202 insulators with thallium, pooled over methods from PBE and r²SCAN to hybrids and G₀W₀, it took 0.15 eV off the gap in the median, and up to 1.0. Here k is in the reciprocal axes of the conventional cell."]}, "run_times": {"this_calculation": ["The learned potential PET-MAD, first guess at the structure, which DFT may not use (28 atoms): 12 s on 4 vCPUs (AMD EPYC).", "VASP, r²SCAN single point, 2 runs (28 atoms, 12 k-points, spin-polarised, light settings): 15 min each on 4 vCPUs (AMD EPYC).", "The learned potential PET-OMat, finite-difference Hessian to precondition DFT's relaxation, 5 runs (28 atoms): 9 to 15 s each on 4 vCPUs (AMD EPYC), summing to 63 s.", "VASP, r²SCAN relaxation, 5 runs (28 atoms): from 11 min (8 k-points, 5 steps) to 36 min (12 k-points, 10 steps) on 16 vCPUs (AMD EPYC), summing to 2.1 h.", "VASP, r²SCAN single point with band energies (28 atoms, 16 k-points, bands at 77 k-points): 15 min on 16 vCPUs (Intel Xeon).", "Together these used 39 vCPU-hours."]}}